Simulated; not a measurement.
{"formula": "EuF3", "space_group": "P-3m1", "property": "refractive index and optical absorption", "method": {"name": "r²SCAN by independent particles, moved to HSE06's gap, without excitons, local fields, phonons or spin–orbit coupling", "program": "dft", "known_error": "We have no test on magnets, and in our tests on 54 other crystals with direct gaps over 1.2 eV, it missed the refractive index measured below the gap by 3% on average."}, "notes": ["Spin–orbit coupling, which is left out, splits a partly filled f shell, and may change the gap and this spectrum markedly.", "The onsets share the error of HSE06's gap. We have no test on trivalent europium, whose empty 4f level may set the gap, and in our tests on three chalcogenides of divalent europium, whose gaps start from 4f levels, HSE06 was 1 to 1.5 eV narrower than the measured gap.", "The remaining notes are on the crystal's structure and ground state.", "r²SCAN puts Eu's filled 4f levels too high, which narrows the gap of a compound of divalent Eu or closes it, and its volume can be 5% too small. It also binds trivalent Eu too weakly, by about 0.6 eV for each Eu atom beyond its usual error, in our test against measurement.", "Beside the open 4f shell of trivalent Ce, Eu or Yb, the gap in r²SCAN usually opens at the 4f levels, and was 4 to 8 times too narrow in our tests on five oxides.", "r²SCAN can choose the wrong magnetic order, or give one to a crystal that really has none."], "caution": "Some of these results are doubtful; see the notes after them.", "structure": {"cell": {"a": 4.016, "c": 4.449}, "sites": [["Eu", "1a", 0, 0, 0], ["F", "1b", 0, 0, 0.5], ["F", "2d", "1/3", "2/3", 0.1121]], "relaxed_in": "r²SCAN", "starting_structure": "a guess, made by putting other elements into another crystal's structure, and relaxing or resizing it with learned potentials"}, "values": {"refractive_index_at_long_wavelengths": 1.5, "electronic_permittivity": 2.24, "refractive_index_at_589_nm": 1.51, "refractive_index_at_589_nm_by_polarisation": {"across c": 1.49, "along c": 1.55}, "birefringence_at_long_wavelengths": 0.052, "birefringence_at_589_nm": 0.059, "abbe_number": 67, "onset_of_direct_absorption_at_1_per_μm_eV": 5.16, "onset_above_band_gap_eV": 0.22, "onset_of_direct_absorption_at_10_per_μm_eV": 5.2, "direct_absorption_at_589_nm_per_μm": 0, "efficiency_of_an_ideal_solar_cell_0.5_μm_thick_by_direct_absorption_percent": 0.0}, "measured": ["Measured on EuF3 (Pnma): refractive index 1.59 (at 589 nm, only one index listed).", "Measured on EuF3 (Pnma): refractive index 1.59 (at 589 nm)."], "ground_state": {"method": "r²SCAN", "program": "dft", "energy_above_hull_meV_per_atom": 45, "magnetic_order": "ferromagnetic", "kind_of_order_is_decided_in_this_method": false}, "notes_on_the_results": {"notes": ["Every transition is moved up by 4.31 eV, which makes the least direct gap 5.15 eV, as in HSE06. The band gap in HSE06 is 4.94 eV, and without phonons nothing is absorbed between the two.", "The transition across r²SCAN's least direct gap, at A, is forbidden or nearly so: its Kane energy 2|p|²/m is under 0.01 eV. No transition at that point up to 3.0 eV higher has a mean Kane energy of 1 eV. But absorption is strong just above that gap, so the transition across the least direct gap doesn't describe the edge.", "The polarisations' onsets lie close together: their spread, from where one reaches 1 per μm to where all do, is 0.04 eV.", "Up to 12 eV, the mean ε₂, smoothed by 0.1 eV, has peaks of 1.4 at 5.4 eV and 0.58 at 8.1 eV.", "The shift exceeds the gap that it corrects, so the strength of the absorption near the edge is uncertain. Where that absorption is strong, the index is uncertain too, even at long wavelengths. In a magnet one shift for all transitions is crude, and those within an ion's own shell, which colour many such crystals, are missing. r²SCAN misplaces the f levels of Eu, so the transitions from or to them are unreliable.", "The remaining notes are on the crystal's structure and ground state.", "The crystal lies 45 meV per atom above another structure of this formula, one built by analogy with a form of NdF₃, in space group P6_3cm.", "Another structure of this formula, a measured one (COD 1532444) in space group Pnma, lies 42 meV per atom below the crystal.", "Its Eu has a moment of about 6 μB, which marks it as trivalent, or nearly so. The real trivalent ion has no moment in its ground state, since its orbital moment, which is left out here, cancels its spin. r²SCAN also puts its one empty majority-spin 4f level at or just above the Fermi level, which closes any real gap or makes it far too narrow.", "The magnetic order is undecided, since the lowest states are too close to rank with confidence.", "The gap depends on the order: in r²SCAN and on the same k-points, another state, with opposed spins and no net moment, has a gap that is 0.08 eV wider."]}, "run_times": {"this_property": ["HSE06 single point with band energies (4 atoms, 5×5×5 k-mesh, bands at 5 k-points, spin-polarised): 17 s on 16 vCPUs (Intel Xeon).", "r²SCAN single point with independent-particle optics (4 atoms, 900 k-points, 48 bands, k·p interpolation between the k-points, spin-polarised): 35 s on 4 vCPUs (Intel Xeon).", "r²SCAN single point with independent-particle optics (4 atoms, 900 k-points, 1 k-point for the optics, 19 empty bands, spin-polarised): 25 s on 4 vCPUs (Intel Xeon).", "Together these used 8.5 vCPU-minutes."]}}